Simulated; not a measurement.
{"formula": "HgAsP", "space_group": "P3m1", "property": "a calculation that gave no result", "of": {"calculation": "a switching path"}, "method": {"name": "a switching path, for the crystal as relaxed in r²SCAN+rVV10", "program": "The DFT code for the ground state"}, "notes": ["The remaining notes are on the crystal's structure and ground state.", "Without spin–orbit coupling, a narrow gap in r²SCAN+rVV10 of a compound of Sb, Te, Hg or Tl can be too wide as well as too narrow."], "structure": {"cell": {"a": 3.414, "c": 7.417}, "sites": [["Hg", "1a", 0, 0, 0], ["As", "1b", "1/3", "2/3", 0.4239], ["P", "1c", "2/3", "1/3", 0.6001]], "relaxed_in": "r²SCAN+rVV10", "starting_structure": "a calculated one from the Alexandria database"}, "ground_state": {"method": "r²SCAN+rVV10", "program": "dft", "energy_above_hull_meV_per_atom": 66, "magnetic_order": "none"}, "notes_on_the_results": {"notes": ["The polarisation would be the change from a reference, a non-polar structure halfway to the reversed crystal, and each near one that DFT was given couldn't be relaxed, or changed too far as it relaxed. The search went on to far references, which take a large shear, or a shift of over 1.2 Å for some atom or 0.56 Å as a root mean square, but any that DFT was given couldn't be relaxed, or changed too far as it relaxed."]}, "run_times": {"this_calculation": ["r²SCAN+rVV10 relaxation, 3 runs (3 atoms): from 6 s (9×9×9 k-mesh, 5 steps) to 46 s (324 k-points, 24 steps) on 4 vCPUs, summing to 96 s.", "r²SCAN+rVV10 relaxation, 3 runs (3 atoms): from 11 s (560 k-points, 8 steps) to 21 s (3,840 k-points, 6 steps) on 16 vCPUs (Intel Xeon), summing to 48 s.", "Together these used 19 vCPU-minutes."]}}